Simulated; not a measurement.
{"formula": "MnBPO", "space_group": "Pmc2_1", "property": "magnetocrystalline anisotropy and orbital moments", "method": {"name": "r²SCAN with spin–orbit coupling, in the projected form, by second variation, summed by tetrahedra, without the spins' canting", "program": "dft", "known_error": "On 20 ferromagnetic metals in our tests, given their measured structures and orders, it had the measured easy direction for 16 and the anisotropy constant within a factor of two for 10, but another order can reverse its sign. r²SCAN has no unique form for spins that can tilt. On 60 random magnets with small cells, in the DFT code but with smearing, older PAW data and coarser k-meshes, the spin–orbit part in its multicollinear form, which we trust less, differed from the projected form's by a median of 21%, and had the other sign for 6."}, "notes": ["The anisotropy is for 0 K, and includes the dipolar energy. We haven't tested the orbital moments against measurements.", "The remaining notes are on the crystal's structure and ground state.", "r²SCAN can give a metal moments that are too large, or that the real one lacks, and can choose the wrong order."], "caution": "The crystal's structure or ground state is in some doubt; see the notes after the results.", "values": {"anisotropy_constant_MJ_per_m3": 0.2, "anisotropy_energy_meV_per_magnetic_atom": 0.062, "easy_axis": "a", "hard_axis": "b", "direction_is_clear_of_the_k_point_error": true, "orbital_moments_μB": {"spins along a": {"Mn": 0.009}, "spins along c": {"Mn": 0.004}}}, "structure": {"cell": {"a": 3.309, "b": 6.489, "c": 4.649}, "sites": [["Mn", "2a", 0, 0.1471, 0], ["B", "2b", 0.5, 0.3999, 0.4023], ["P", "2a", 0, 0.2335, 0.5047], ["O", "2b", 0.5, 0.4098, 0.0722]], "relaxed_in": "r²SCAN", "starting_structure": "a calculated one from the Open Quantum Materials Database"}, "ground_state": {"method": "r²SCAN", "program": "dft", "energy_above_hull_meV_per_atom": 394, "magnetic_order": "antiferromagnetic"}, "notes_on_the_results": {"notes": ["In the calculated order, spins are opposed in all of the Mn–Mn pairs at 3.01 Å and in all at 3.31 Å. The real crystal's pattern can be another.", "Spin–orbit coupling is added to the collinear state by second variation. In r²SCAN the spin moments within atomic spheres are Mn ±3.96 μB.", "The easiest direction is a. Spins along c cost 0.062 meV per magnetic atom more, and along b, the hardest, 0.097. The barrier between the first two is K = 0.200 MJ/m³, to within about 0.003 from the k-points and how they are summed.", "In meV per magnetic atom, the energy along c less that along a is made of +0.082 from spin–orbit coupling in second variation with smearing, −0.002 from removing the smearing and −0.019 from the dipolar fields between the atoms (without a sample's shape). Half the change in each element's spin–orbit energy is Mn +0.052, B +0.000, P +0.032, O −0.004. That splits what two elements cause together equally between them, and would add up to the first part if second order were exact.", "Orbital moments are means over a site's atoms, projected on orthogonalised (Löwdin) atomic orbitals, in second variation, and positive where parallel to the atom's spin.", "The dipolar part is summed over the spin density of the run without spin–orbit coupling. It leaves out each atom's field on itself, taking an atom to be all the points that lie nearest to it. With touching spheres as the atoms, it would be −0.007 meV per magnetic atom, in place of −0.019.", "In its projected form, r²SCAN sees the spin density only along the direction that is being tested, so a tilt of the spins away from that direction has no exchange field. Symmetry lets the spins cant when they lie along some of these directions. The projected form leaves out the energy of that canting, which can exceed the whole anisotropy, and reverse its sign.", "The finest k-mesh has 2,048 points. The directions' energies are summed on it by tetrahedra, which have no smearing but converge more slowly with the k-mesh. The density, the spin and orbital moments and the elements' shares have a Gaussian smearing of 0.1 eV. The PAW data and the cutoff, of 594 eV, are the defaults of the DFT code.", "The remaining notes are on the crystal's structure and ground state.", "The ground state's bands, in r²SCAN, touch or overlap only slightly, and that functional can close a real gap."]}, "run_times": {"this_property": ["r²SCAN single point (16 atoms, 256 k-points, spin-polarised): 39 s on 4 vCPUs (Intel Xeon).", "NumPy and SciPy, dipolar sum over the spin density: 9 s on 4 vCPUs (Intel Xeon).", "r²SCAN single point with force-theorem magnetic anisotropy, continued from the converged state, 2 runs (16 atoms, 256 k-points, spin-polarised): 2.9 min and 11 min (2,048-point k-mesh for the non-self-consistent bands) on 4 vCPUs (Intel Xeon).", "Together these used 59 vCPU-minutes."]}}